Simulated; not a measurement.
{"formula": "ZnSiP2", "space_group": "I-42d", "property": "relaxed structure and ground state", "method": {"name": "r²SCAN0", "program": "dft", "in_general": "The crystal is relaxed with density functional theory in a plane-wave PAW code, using r²SCAN0, a hybrid of r²SCAN with a quarter of exact exchange, with spin. DFT starts from a learned potential's guess (PET-MAD or PET-OMat) where that lies near the starting structure, and from the starting structure too where the guess goes far. A few collinear magnetic orders are tried wherever a moment survives, and the relaxation keeps the starting symmetry unless such an order lowers it. All this is at 0 K, for perfectly ordered crystals, without zero-point energy, spin–orbit coupling, a Hubbard U or long-range dispersion forces. Here r²SCAN relaxes each crystal first and searches its magnetic orders. r²SCAN0 then relaxes it again on a coarser k-mesh, and its energy is corrected to the usual mesh by the change that r²SCAN shows between the two. In HSE06, where we tested it, that leaves an error of about 2 meV per atom in an insulator, and up to 20 in a metal. Where both functionals give a crystal no moments and a gap of over 0.15 eV, and r²SCAN shows that the coarser mesh displaces its structure, that is corrected in the same way."}, "structure": {"cell": {"a": 5.38, "c": 10.426}, "sites": [["Zn", "4a", 0, 0, 0], ["Si", "4b", 0, 0, 0.5], ["P", "8d", 0.2694, 0.25, 0.125]], "relaxed_in": "r²SCAN0", "starting_structure": "a calculated one from the Open Quantum Materials Database", "before_relaxation": {"space_group": "I-42d", "cell": {"a": 5.412, "c": 10.493}, "sites": [["Zn", "4a", 0, 0, 0], ["Si", "4b", 0, 0, 0.5], ["P", "8d", 0.2675, 0.25, 0.125]]}}, "values": {"volume_Å3_per_atom": 18.86, "density_g_per_cm3": 3.42, "formation_energy_eV_per_atom": -0.438, "band_gap_eV": 2.78, "least_direct_gap_eV": 2.78, "magnetic_order": "none"}, "notes_on_the_results": {"notes": ["Relaxed ZnSiP₂: space group I-42d, 8 atoms in the primitive cell, 18.86 Å³ per atom, 3.42 g/cm³", "Neighbours: Zn has 4 P at 2.37 Å [ZnP₄ tetrahedron]. Si has 4 P at 2.25 Å [SiP₄ tetrahedron]. P has 2 Si at 2.25 Å and 2 Zn at 2.37 Å. The shortest Zn–Zn distance is 3.75 Å, Zn–Si 3.75 Å and Si–Si 3.75 Å.", "Formation energy: −0.438 eV per atom, from hcp Zn (space group P6_3/mmc), Si (space group Fd-3m) and black P (space group Cmce; measured enthalpies start from red P or else from white P, which lies higher).", "Magnetism: no moments.", "r²SCAN had relaxed the crystal to 18.91 Å³ per atom.", "Band gap (r²SCAN0): 2.78 eV, direct, at Γ. On this structure r²SCAN's gap is 1.55 eV, and direct."]}, "run_times": {"this_calculation": ["r²SCAN single point, 4 runs (8 atoms): from 4 s (245 k-points) to 19 s (75 k-points, spin-polarised) on 4 vCPUs, summing to 36 s.", "r²SCAN relaxation (8 atoms, 75 k-points, 4 steps): 10 s on 4 vCPUs (AMD EPYC).", "r²SCAN0 relaxation (8 atoms, 32 k-points, 4 steps): 31 s on 16 vCPUs (AMD EPYC).", "r²SCAN single point with band energies, 2 runs (8 atoms, 75 k-points): 4 s (bands at 11 k-points) and 6 s (bands at 61 k-points) on 4 vCPUs (AMD EPYC).", "r²SCAN0 single point with band energies (8 atoms, 75 k-points, bands at 2 k-points): 15 s on 16 vCPUs (AMD EPYC).", "Together these used 16 vCPU-minutes."]}}